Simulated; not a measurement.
{"formula": "GaP", "space_group": "F-43m", "property": "sound speeds, the Debye temperature, and rough estimates of the thermal conductivity", "method": {"name": "Christoffel's equation for sound, starting from the crystal as relaxed in vdW-DF3-opt2", "program": "VASP 6.6.1", "run_in": "vdW-DF3-opt2", "by_quantity": ["Debye temperature, longitudinal speed of sound, transverse speed of sound: vdW-DF3-opt2, from the elastic constants"], "in_general": "The elastic constants, from strained cells in the ground state's own method, give the speeds and the Debye temperature. Cahill's model gives the conductivity of a glass, and Slack's formula a rough one for the crystal, with no scattering calculated and the anharmonicity guessed from Poisson's ratio. In our test on 51 measured crystals, with r²SCAN's elastic constants, Slack's was typically off by a factor of 2.6, either way. The ground state's own program gives the stresses. Our own scripts fit the elastic constants to them, and apply the published formulas."}, "structure": {"cell": {"a": 5.476}, "sites": [["Ga", "4a", 0, 0, 0], ["P", "4c", 0.25, 0.25, 0.25]], "relaxed_in": "vdW-DF3-opt2", "starting_structure": "a measured one from the Crystallography Open Database"}, "values": {"longitudinal_sound_speed_of_a_polycrystal_in_km/s": 6.02, "shear_sound_speed_of_a_polycrystal_in_km/s": 3.55, "Debye_mean_of_the_sound_speeds_in_km/s": 3.91, "highest_sound_speed_in_any_direction_in_km/s": 6.39, "lowest_sound_speed_in_any_direction_in_km/s": 2.98, "acoustic_impedance_of_a_polycrystal_in_MRayl": 24.5, "Debye_temperature_from_the_elastic_constants_in_K": 425, "least_lattice_thermal_conductivity_at_300_K_by_Cahill's_model_in_W/(m_K)": 0.86, "lattice_thermal_conductivity_at_300_K_by_Slack's_formula_in_W/(m_K)": 35.4}, "notes_on_the_results": {"notes": ["Sound, from the elastic constants by VASP's vdW-DF3-opt2: in a polycrystal 6.02 km/s lengthwise and 3.55 in shear, from a bulk modulus of 79.3 GPa, a shear modulus of 51.3 GPa and a density of 4.07 g/cm³. Its acoustic impedance is 24.5 MRayl.", "The three waves' speeds in km/s are 5.59, 4.00 and 4.00 along a. Over all directions they range from 2.98 to 6.39.", "Debye temperature: 425 K, from a mean speed of 3.91 km/s, which is over the single crystal's directions and weights the slowest waves most.", "Cahill's model gives 0.86 W/(m K) at 300 K for the conductivity that its lattice would have as a glass, which is roughly the least that it could have.", "Slack's formula gives 35 W/(m K) at 300 K, for 2 atoms in the primitive cell and a Grüneisen parameter of 1.42, which is only guessed from Poisson's ratio, 0.23. No scattering of phonons was calculated."]}, "run_times": {"this_calculation": ["The learned potential PET-OMat, finite-difference Hessian to precondition DFT's relaxation, 2 runs (2 atoms): 10 s each on 4 vCPUs (AMD EPYC).", "VASP, vdW-DF3-opt2 relaxation in a fixed cell for the elastic constants, 2 runs (2 atoms, 432 k-points, 2 steps): 23 to 40 s each on 16 vCPUs (AMD EPYC).", "Together these used 18 vCPU-minutes."]}}